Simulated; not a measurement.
{"formula": "Mg5Pd10Si16", "space_group": "F-43m", "property": "phonon spectrum", "method": {"name": "harmonic phonons by finite displacements in r²SCAN", "program": "The DFT code for the forces and phonopy 4.13 for the interpolation, with our own scripts for the force constants and sums", "known_error": "In our tests on crystals that r²SCAN makes metals without moments, the entropy at 298 K was typically 2% from the measured one and at worst 13% too low (13 crystals), the highest optical frequency at Γ, without any longitudinal shift, typically 4% and at worst 14% (14), and the zone's boundary wasn't tested."}, "notes": ["The force constants are from frozen waves at 3 distinct wavevectors, on a superlattice that is at least 17 Å across.", "The electrons are smeared by 0.15 eV, which weakens any anomaly that comes from the Fermi surface.", "The sums over the modes are given whether or not the crystal survives to each temperature, and leave out anharmonicity, thermal expansion and the electrons' part.", "The k-points can move a metal's low modes far: in our tests a denser mesh raised one by half in one metal, and made a large imaginary one real in another.", "An instability that the Fermi surface causes between the calculated wavevectors could be missed, as could a weak one to a uniform strain.", "The Debye temperature is that of a Debye spectrum with the same mean frequency, and can lie far from the usual one, which rests on the sound waves.", "The dispersion's lines are in the reciprocal axes of the conventional cell, and run from Γ up to the wave that doubles the primitive cell. A point with * is interpolated, which is least sure for the lowest branches, and can make a real mode imaginary. Only the lowest and the highest modes are listed, and … stands for the rest."], "caution": "Some of these results are doubtful; see the notes after them.", "structure": {"cell": {"a": 12.579}, "sites": [["Mg", "4a", 0, 0, 0], ["Mg", "16e", 0.3464, 0.3464, 0.3464], ["Pd", "16e", 0.1271, 0.1271, 0.1271], ["Pd", "24f", 0.2637, 0, 0], ["Si", "16e", 0.5717, 0.5717, 0.5717], ["Si", "48h", 0.1838, 0.1838, 0.955]], "relaxed_in": "r²SCAN", "starting_structure": "a measured one from the Crystallography Open Database"}, "values": {"has_imaginary_modes": false, "highest_frequency_cm-1": 490, "optical_frequencies_at_gamma_cm-1": [84, 84, 84, 102, 102, 102, 103, 103, 103, 105, 105, 126, 129, 129, 129, 150, 150, 150, 151, 151, 156, 156, 156, 160, 160, 160, 166, 166, 166, 167, 167, 167, 179, 179, 179, 184, 184, 184, 184, 188, 196, 196, 196, 196, 199, 199, 204, 204, 204, 213, 213, 213, 243, 243, 243, 265, 265, 282, 282, 282, 298, 298, 298, 298, 298, 298, 312, 312, 312, 313, 313, 321, 321, 321, 354, 354, 354, 373, 385, 396, 396, 397, 397, 397, 466, 466, 475, 475, 475, 489], "frequencies_at_zone_boundary_cm-1": {"L": [64, 64, 72, 72, 90, 92, 92, 99, 103, 103, 104, 106, 112, 112, 117, 120, 126, 126, 147, 147, 148, 149, 149, 152, 152, 157, 157, 160, 160, 165, 165, 166, 170, 178, 178, 180, 182, 184, 186, 186, 188, 188, 189, 192, 193, 197, 197, 200, 200, 204, 204, 211, 212, 212, 216, 230, 234, 234, 253, 253, 281, 284, 284, 290, 290, 292, 298, 308, 308, 312, 312, 314, 316, 316, 317, 323, 323, 356, 357, 357, 373, 379, 391, 391, 396, 396, 401, 464, 464, 475, 475, 480, 490], "X": [68, 68, 72, 72, 91, 92, 92, 96, 107, 107, 107, 108, 111, 114, 118, 121, 121, 126, 142, 146, 146, 148, 148, 151, 153, 159, 159, 162, 162, 165, 165, 167, 169, 180, 180, 183, 183, 184, 184, 184, 188, 191, 191, 193, 193, 198, 198, 200, 200, 203, 207, 212, 212, 212, 212, 227, 232, 232, 245, 249, 282, 282, 286, 286, 286, 292, 305, 305, 307, 312, 313, 316, 316, 316, 318, 327, 327, 355, 358, 358, 373, 377, 388, 393, 393, 393, 405, 462, 470, 476, 476, 476, 490]}, "dispersion_cm-1": {"(ζ, 0, 0)": {"ζ = 0": [0, 0, 0, 84, 84, 84, 102, 102, 102, 103, 103, 103, 105, 105, 126, 129, 129, 129, 150, 150, 150, 151, 151, 156, 156, 156, 160, 160, 160, 166, 166, 166, 167, 167, 167, 179, 179, 179, 184, 184, 184, "…", 396, 396, 397, 397, 397, 466, 466, 475, 475, 475, 489], "ζ = 1/2*": [43, 43, 73, 81, 81, 92, 96, 99, 99, 103, 103, 105, 108, 109, 118, 126, 126, 127, 145, 147, 147, "…", 464, 467, 476, 476, 477, 490], "ζ = 1": [68, 68, 72, 72, 91, 92, 92, 96, 107, 107, 107, 107, 111, 114, 118, 121, 121, 126, 142, 146, 146, "…", 462, 470, 476, 476, 476, 490]}, "(ζ, ζ, 0)": {"ζ = 0": [0, 0, 0, 84, 84, 84, 102, 102, 102, 103, 103, 103, 105, 105, 126, 129, 129, 129, 150, 150, 150, 151, 151, 156, 156, 156, 160, 160, 160, 166, 166, 166, 167, 167, 167, 179, 179, 179, 184, 184, 184, "…", 396, 396, 397, 397, 397, 466, 466, 475, 475, 475, 489], "ζ = 1/2*": [57, 58, 79, 79, 88, 91, 92, 97, 98, 101, 105, 105, 111, 115, 115, 123, "…", 465, 475, 476, 479, 490], "ζ = 1": [68, 68, 72, 72, 91, 92, 92, 96, 107, 107, 107, 107, 111, 114, 118, 121, 121, 126, 142, 146, 146, "…", 462, 470, 476, 476, 476, 490]}, "(ζ, ζ, ζ)": {"ζ = 0": [0, 0, 0, 84, 84, 84, 102, 102, 102, 103, 103, 103, 105, 105, 126, 129, 129, 129, 150, 150, 150, 151, 151, 156, 156, 156, 160, 160, 160, 166, 166, 166, 167, 167, 167, 179, 179, 179, 184, 184, 184, "…", 396, 396, 397, 397, 397, 466, 466, 475, 475, 475, 489], "ζ = 1/4*": [38, 38, 65, 82, 82, 89, 97, 97, 100, 103, 103, 104, 108, 108, 120, 128, 128, 128, 148, 148, 150, 151, 151, "…", 400, 465, 465, 475, 475, 478, 489], "ζ = 1/2": [64, 64, 71, 71, 90, 92, 92, 99, 103, 103, 104, 106, 112, 112, 117, 120, 126, 126, 147, 147, 148, 149, 149, "…", 401, 464, 464, 475, 475, 480, 490]}}, "density_of_states": {"bin_width_cm-1": 25, "percent_of_modes": [0, 0, 2, 7, 8, 6, 12, 16, 8, 4, 1, 7, 11, 1, 4, 5, 1, 0, 2, 4]}, "mean_frequency_cm-1": 230, "mean_frequency_by_element_cm-1": {"Mg": 186, "Pd": 145, "Si": 297}, "debye_temperature_of_the_mean_frequency_K": 442, "widest_gap_cm-1": 57, "branch_groups": [{"branches": 18, "range_cm-1": [0, 129], "kinetic_energy_percent": {"Pd": 83, "Si": 12}}, {"branches": 37, "range_cm-1": [141, 217], "kinetic_energy_percent": {"Mg": 35, "Pd": 33, "Si": 32}}, {"branches": 5, "range_cm-1": [224, 265], "kinetic_energy_percent": {"Si": 65, "Pd": 20, "Mg": 15}}, {"branches": 17, "range_cm-1": [281, 327], "kinetic_energy_percent": {"Si": 90}}, {"branches": 3, "range_cm-1": [354, 358], "kinetic_energy_percent": {"Si": 92}}, {"branches": 7, "range_cm-1": [373, 405], "kinetic_energy_percent": {"Si": 96}}, {"branches": 5, "range_cm-1": [462, 480], "kinetic_energy_percent": {"Si": 99}}, {"branches": 1, "range_cm-1": [489, 490], "kinetic_energy_percent": {"Si": 100}}], "zero_point_energy_meV_per_atom": 42.8, "vibrational_free_energy_meV_per_atom": {"50 K": 43, "100 K": 40, "200 K": 27, "298 K": 4, "600 K": -108, "1000 K": -315}, "vibrational_entropy_J_per_K_mol_atoms": {"50 K": 1.7, "100 K": 7.3, "200 K": 18.4, "298 K": 26.8, "600 K": 43.2, "1000 K": 55.6}, "isochoric_heat_capacity_J_per_K_mol_atoms": {"50 K": 4.4, "100 K": 12.1, "200 K": 19.6, "298 K": 22.2, "600 K": 24.2, "1000 K": 24.7}, "isochoric_specific_heat_at_298_K_J_per_g_K": 0.42, "mean_on_site_force_constant_N_per_m": {"Mg": 52, "Pd": 158, "Si": 164}, "rms_displacement_along_one_axis_at_298_K_Å": {"Mg": 0.107, "Pd": 0.074, "Si": 0.077}, "rms_displacement_along_one_axis_at_0_K_Å": {"Mg": 0.063, "Pd": 0.036, "Si": 0.049}}, "ground_state": {"method": "r²SCAN", "program": "dft", "energy_above_hull_meV_per_atom": 3, "magnetic_order": "none"}, "notes_on_the_results": {"notes": ["The zone's boundary is listed only where a wave doubles the cell. The softest mode there has 73% of its kinetic energy on Pd, 14% on Si and 13% on Mg, and moves the atoms mostly across the wavevector. Mg moves furthest.", "It's calculated as a metal, without LO–TO splitting, so if the real crystal has a gap, the top of each band of modes may be too low."]}, "run_times": {"this_property": ["r²SCAN single point, 49 runs: from 24 s (31 atoms, 6×6×6 k-mesh) to 4.1 min (62 atoms, 108 k-points) on 16 vCPUs (AMD EPYC), summing to 2.1 h.", "phonopy, phonon spectrum and thermal properties from given force constants (31 atoms): 3 s on 4 vCPUs (AMD EPYC).", "phonopy, phonon density of states from given force constants (31 atoms): 1 s on 4 vCPUs (AMD EPYC).", "phonopy, phonon dispersion from given force constants (31 atoms): 2 s on 4 vCPUs (AMD EPYC).", "Together these used 33 vCPU-hours."]}}